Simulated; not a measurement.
{"formula": "KZnF3", "space_group": "Pm-3m", "property": "band gap under pressure", "method": {"name": "r²SCAN, from cells of slightly less and more volume with the shape and atoms relaxed, at 0 K", "program": "dft", "known_error": "In our tests of r²SCAN on nine mostly stiff crystals without moments, the gap's dE/d ln V was on average 1.0 eV from the measured one and its dE/dP 7 meV per GPa, though a soft crystal's error per GPa can be many times that."}, "notes": ["The remaining notes are on the crystal's structure and ground state.", "The gap of a halide in r²SCAN is typically 25 to 35% too narrow, by our tests."], "structure": {"cell": {"a": 4.046}, "sites": [["K", "1a", 0, 0, 0], ["Zn", "1b", 0.5, 0.5, 0.5], ["F", "3c", 0, 0.5, 0.5]], "relaxed_in": "r²SCAN", "starting_structure": "a measured one from the Crystallography Open Database"}, "values": {"gap_slope_with_pressure_meV_per_GPa": 32.1, "gap_slope_with_log_volume_eV": -2.72, "least_direct_gap_slope_with_log_volume_eV": -8.78, "hydrostatic_bulk_modulus_GPa": 84.7}, "measured": ["The measured bulk modulus is 80 GPa, at room temperature, from the elastic constants, on a single crystal (assessed by Jones, thesis, 1976).", "Crystals usually soften as they warm, so a modulus that is measured at room temperature tends to lie below the true one at 0 K.", "Measured: bulk modulus 77.6 GPa (from measured elastic constants).", "Measured: bulk modulus 79.97 GPa (cubic perovskite, 295 K, adiabatic, from single-crystal elastic constants, ultrasonic pulse)."], "ground_state": {"method": "r²SCAN", "program": "dft", "energy_above_hull_meV_per_atom": 0, "band_gap_eV": 4.64, "magnetic_order": "none"}, "notes_on_the_results": {"notes": ["With 2% less and more volume (steps of 0.02 in ln V), and the shape and atoms relaxed, the pressure changes by +1.77 and −1.62 GPa, which is a bulk modulus of 84.7 GPa.", "The r²SCAN gap changes by +55 meV when squeezed and by −54 meV when stretched, so dE/d ln V is −2.72 eV and dE/dP is 32.1 meV per GPa.", "The least direct gap changes by +178 meV when squeezed and by −174 meV when stretched, so its dE/d ln V is −8.78 eV and its dE/dP is 103.8 meV per GPa."]}, "run_times": {"this_property": ["r²SCAN relaxation in a fixed cell, 3 runs (5 atoms, 9×9×9 k-mesh, 1 step): 6 s each on 4 vCPUs (AMD EPYC), summing to 18 s.", "r²SCAN single point with band energies, 3 runs (5 atoms, 128 k-points): from 4 s to 5 s (both of those: bands at 20 k-points) on 4 vCPUs (AMD EPYC), summing to 14 s.", "Together these used 2.1 vCPU-minutes."]}}